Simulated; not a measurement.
{"formula": "CdTcO4Br", "space_group": "C2/m", "property": "band gap under pressure", "method": {"name": "r²SCAN, from cells of slightly less and more volume with the shape and atoms relaxed, at 0 K", "program": "dft", "known_error": "In our tests of r²SCAN on nine mostly stiff crystals without moments, the gap's dE/d ln V was on average 1.0 eV from the measured one and its dE/dP 7 meV per GPa, though a soft crystal's error per GPa can be many times that."}, "notes": ["The remaining notes are on the crystal's structure and ground state.", "The gap of an oxide of Zn, Cd, In or tetravalent Sn in r²SCAN is often half the real one."], "caution": "Some of these results are doubtful; see the notes after them.", "structure": {"cell": {"a": 9.363, "b": 7.327, "c": 9.958, "beta": 119.72}, "sites": [["Cd", "4i", 0.1631, 0, 0.2027], ["Tc", "4i", 0.3592, 0, 0.6543], ["O", "4i", 0.2162, 0, 0.4609], ["O", "4i", 0.4473, 0, 0.3243], ["O", "8j", 0.1682, 0.3106, 0.2608], ["Br", "4i", 0.1624, 0, 0.9354]], "relaxed_in": "r²SCAN", "starting_structure": "a calculated one from the Alexandria database"}, "values": {"gap_slope_with_pressure_meV_per_GPa": -377, "gap_slope_with_log_volume_eV": 5.09, "least_direct_gap_slope_with_log_volume_eV": 4.89, "hydrostatic_bulk_modulus_GPa": 13.5}, "ground_state": {"method": "r²SCAN", "program": "dft", "energy_above_hull_meV_per_atom": 8, "band_gap_eV": 2.1, "magnetic_order": "none"}, "notes_on_the_results": {"notes": ["With 2% less and more volume (steps of 0.02 in ln V), and the shape and atoms relaxed, the pressure changes by +0.23 and −0.30 GPa, which is a bulk modulus of 13.5 GPa. Each 1% of volume changes a by 1.01%, b by 0.10% and c by −0.19%, and the angles too.", "The r²SCAN gap changes by −103 meV when squeezed and by +100 meV when stretched, so dE/d ln V is 5.09 eV and dE/dP is −377.5 meV per GPa.", "The least direct gap changes by −99 meV when squeezed and by +96 meV when stretched, so its dE/d ln V is 4.89 eV and its dE/dP is −362.8 meV per GPa.", "Its elastic constants didn't settle whether the structure is mechanically stable, and these results are for it with its symmetry kept."]}, "run_times": {"this_property": ["r²SCAN relaxation in a fixed cell, 9 runs (14 atoms, 144 k-points): from 11 s (2 steps) to 37 s (6 steps) on 16 vCPUs (Intel Xeon), summing to 3.4 min.", "r²SCAN single point with band energies, 3 runs (14 atoms): from 8 s (36 k-points, bands at 58 k-points) to 12 s (45 k-points, bands at 58 k-points) on 16 vCPUs (Intel Xeon), summing to 30 s.", "Together these used 63 vCPU-minutes."]}}